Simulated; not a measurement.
{"formula": "NaCd2AlF8", "space_group": "Cmmm", "property": "refractive index and optical absorption", "method": {"name": "r²SCAN by independent particles, moved to HSE06's gap, without excitons, local fields, phonons or spin–orbit coupling", "program": "dft", "known_error": "In our tests on 54 crystals with direct gaps over 1.2 eV, it missed the refractive index measured below the gap by 3% on average, while Abbe numbers were about a quarter too high, and absorption near the edge was often only half the measured."}, "notes": ["The onsets rest on HSE06's gap, which is too narrow in such halides, and leave out excitons, which lower a real edge and so take back part of that error. In our tests on five, that gap lay from 1.5 eV under the measured edge of absorption to 0.3 above it.", "The remaining notes are on the crystal's structure and ground state.", "The gap of a halide in r²SCAN is typically 25 to 35% too narrow, by our tests."], "structure": {"cell": {"a": 6.881, "b": 6.906, "c": 6.745}, "sites": [["Na", "2a", 0, 0, 0], ["Cd", "4l", 0, 0.5, 0.2556], ["Al", "2d", 0, 0, 0.5], ["F", "4i", 0, 0.307, 0], ["F", "4j", 0, 0.2687, 0.5], ["F", "8o", 0.18, 0, 0.3057]], "relaxed_in": "r²SCAN", "starting_structure": "a calculated one from the Alexandria database"}, "values": {"refractive_index_at_long_wavelengths": 1.44, "electronic_permittivity": 2.08, "refractive_index_at_589_nm": 1.45, "refractive_index_at_589_nm_by_polarisation": {"along a": 1.45, "along b": 1.44, "along c": 1.46}, "birefringence_at_long_wavelengths": 0.021, "birefringence_at_589_nm": 0.022, "abbe_number": 84, "onset_of_direct_absorption_at_1_per_μm_eV": 6.92, "onset_above_band_gap_eV": 0.52, "onset_of_direct_absorption_at_10_per_μm_eV": 7.64, "direct_absorption_at_589_nm_per_μm": 0, "efficiency_of_an_ideal_solar_cell_0.5_μm_thick_by_direct_absorption_percent": 0.0}, "ground_state": {"method": "r²SCAN", "program": "dft", "energy_above_hull_meV_per_atom": 42, "magnetic_order": "none"}, "notes_on_the_results": {"notes": ["Every transition is moved up by 1.42 eV, which makes the least direct gap 6.41 eV, as in HSE06. That is also its band gap, to within 0.02 eV.", "The transition across r²SCAN's least direct gap, at Γ, is forbidden or nearly so: its Kane energy 2|p|²/m is under 0.01 eV. The first transition at that point whose mean Kane energy is 1 eV or more lies 1.03 eV higher.", "Direct absorption that is under 1 per μm, but can still matter in a thick piece, begins at the least direct gap of 6.41 eV.", "Some polarisation reaches 1 per μm at 6.74 eV, and at 7.23 eV all of them do, a spread of 0.49 eV. By axis, it is first reached at 6.94 eV along a, 6.74 eV along b and 7.23 eV along c.", "Up to 13 eV, the mean ε₂, smoothed by 0.1 eV, has peaks of 0.90 at 9.0 eV and 0.88 at 9.8 eV."]}, "run_times": {"this_property": ["HSE06 single point with band energies (12 atoms, 32 k-points, bands at 1 k-point): 11 s on 16 vCPUs (Intel Xeon).", "r²SCAN single point with independent-particle optics (12 atoms, 96 k-points, 48-point k-mesh for the optics, 90 bands, k·p interpolation between the k-points): 25 s on 4 vCPUs (AMD EPYC).", "r²SCAN single point with independent-particle optics (12 atoms, 96 k-points, 1 k-point for the optics, 23 empty bands): 19 s on 4 vCPUs (Intel Xeon).", "Together these used 5.9 vCPU-minutes."]}}